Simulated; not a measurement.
{"formula": "Hf5ZrFe4", "space_group": "P4/mmm", "property": "plasma frequency and Fermi velocity", "method": {"name": "r²SCAN", "program": "The DFT code and BoltzTraP2 26.3.1", "known_error": "In our tests on 28 metals, its plasma frequencies missed the measured ones by 13% in the median and were mostly too high, most of all in the magnets Fe and FeSn, at 1.7 and 2.6 times the measured."}, "notes": ["BoltzTraP2 interpolated the bands from 3165 irreducible k-points. The sums over the Fermi surface are at 300 K, without spin–orbit coupling. The plasma frequency is Drude's, unscreened. All electrons are taken to have one mean free path λ, which isn't calculated. Correlations that make electrons heavier are left out.", "These are the figures of the magnetic order that is given, and can change much with that order.", "The remaining notes are on the crystal's structure and ground state.", "r²SCAN puts the magnetic metals Cr, Fe and Co too low in energy beside many of their compounds, so one that has been made can seem unstable, most of all where that element is among its competing phases.", "r²SCAN can give a metal moments that are too large, or that the real one lacks, and can choose the wrong order."], "values": {"plasma_frequency_eV": 3.39, "rms_fermi_velocity_1e5_m_per_s": 3.34, "resistivity_times_mean_free_path_1e-16_ohm_m2": 15.4, "lowest_plasma_frequency_eV": 1.26, "highest_plasma_frequency_eV": 4.05, "resistivity_times_mean_free_path_along_best_axis_1e-16_ohm_m2": 10.8, "resistivity_times_mean_free_path_along_worst_axis_1e-16_ohm_m2": 92.5}, "structure": {"cell": {"a": 3.174, "c": 16.811}, "sites": [["Hf", "1a", 0, 0, 0], ["Hf", "2g", 0, 0, 0.1841], ["Hf", "2g", 0, 0, 0.3674], ["Zr", "1d", 0.5, 0.5, 0.5], ["Fe", "2h", 0.5, 0.5, 0.0926], ["Fe", "2h", 0.5, 0.5, 0.2784]], "relaxed_in": "r²SCAN", "starting_structure": "a calculated one from the Alexandria database"}, "ground_state": {"method": "r²SCAN", "program": "dft", "energy_above_hull_meV_per_atom": 78, "magnetic_order": "antiferromagnetic"}, "notes_on_the_results": {"notes": ["The plasma frequency is 4.05 eV in the ab plane and 1.26 along c, with a root mean square of 3.39. On their own k-mesh, these sums have 0.67 states per eV and atom at the Fermi level.", "The resistivity times λ is 10.8 × 10⁻¹⁶ Ω m² in the ab plane and 92.5 along c, with a harmonic mean of 15.4."]}, "run_times": {"this_property": ["r²SCAN single point with band energies, 23 runs (20 atoms, 256 k-points, spin-polarised): from 86 s (bands at 42 k-points) to 4.1 min (bands at 320 k-points) on 16 vCPUs (AMD EPYC), summing to 67 min.", "BoltzTraP2, band interpolation and Boltzmann transport, 5 runs (20 atoms, 40 bands): from 6 s (42 irreducible k-points) to 19 s (1,155 irreducible k-points) on 4 vCPUs (AMD EPYC), summing to 48 s.", "BoltzTraP2, band interpolation and Boltzmann transport (20 atoms, 40 bands, 3,165 irreducible k-points): 74 s on 32 vCPUs (Intel Xeon).", "Together these used 19 vCPU-hours."]}}